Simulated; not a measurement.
{"formula": "SnGe2F8", "space_group": "C2/m", "property": "lattice thermal conductivity", "of": {"temperature_K": 300}, "method": {"name": "harmonic phonons by finite displacements in r²SCAN+rVV10", "program": "Our DFT code for the forces and phonopy 4.13 for the interpolation, with our own scripts for the force constants and sums", "known_error": "In our tests of r²SCAN, 11 of 136 crystals with a measured structure had an imaginary mode, and in 7 crystals whose lowest mode was at 20i to 73i cm⁻¹, VASP's lay within 9 cm⁻¹ of it."}, "notes": ["Wavevectors q are in the reciprocal axes of the conventional cell.", "The values leave out spin–orbit coupling.", "The remaining notes are on the crystal's structure and ground state.", "The gap of a halide in r²SCAN+rVV10 is typically 25 to 35% too narrow, by our tests."], "caution": "Some of these results are doubtful; see the notes after them.", "values": {"conductivity_W_per_m_K": null}, "structure": {"cell": {"a": 9.178, "b": 7.176, "c": 5.093, "beta": 104.31}, "sites": [["Sn", "2a", 0, 0, 0], ["Ge", "4i", 0.3565, 0, 0.7203], ["F", "4i", 0.1292, 0, 0.738], ["F", "4i", 0.3864, 0, 0.0905], ["F", "8j", 0.1273, 0.1941, 0.218]], "relaxed_in": "r²SCAN+rVV10", "starting_structure": "a calculated one from the Alexandria database"}, "ground_state": {"method": "r²SCAN+rVV10", "program": "our DFT code", "energy_above_hull_meV_per_atom": 88, "magnetic_order": "none"}, "notes_on_the_results": {"notes": ["No conductivity was calculated, since the Boltzmann equation needs every phonon to be real.", "There are imaginary modes at 2 of the 6 wavevectors that were calculated. The lowest calculated mode is 30i cm⁻¹ at q = (0, 0, 1/2). It has 98% of its kinetic energy on F. F moves furthest. So the crystal would distort at 0 K, unless zero-point motion prevents it. Heat can make such a structure stable, which harmonic phonons can't show."]}, "run_times": {"this_property": ["Our DFT code, r²SCAN+rVV10 single point, 23 runs (11 atoms, 64 k-points): 9 to 15 s each on 4 vCPUs (AMD EPYC), summing to 4.8 min.", "Our DFT code, r²SCAN+rVV10 single point, 69 runs (22 atoms, 32 k-points): 6 to 12 s each on 16 vCPUs (AMD EPYC), summing to 9.9 min.", "Our DFT code, r²SCAN DFPT permittivity and Born charges with their ground state (11 atoms, 60 k-points, further k-points of its own for the field's response): 19 s on 16 vCPUs (AMD EPYC).", "phonopy, phonon spectrum and thermal properties from given force constants (11 atoms): 3 s on 4 vCPUs (AMD EPYC).", "phonopy, phonon density of states from given force constants (11 atoms): 2 s on 4 vCPUs (AMD EPYC).", "Together these used 3.0 vCPU-hours."]}}